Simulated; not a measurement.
{"formula": "ScZn12", "space_group": "I4/mmm", "property": "phonon spectrum", "method": {"name": "harmonic phonons by finite displacements in r²SCAN", "program": "The DFT code for the forces and phonopy 4.13 for the interpolation, with our own scripts for the force constants and sums", "known_error": "In our tests on crystals that r²SCAN makes metals without moments, the entropy at 298 K was typically 2% from the measured one and at worst 13% too low (13 crystals), the highest optical frequency at Γ, without any longitudinal shift, typically 4% and at worst 14% (14), and the zone's boundary wasn't tested."}, "notes": ["The force constants are from frozen waves at 8 distinct wavevectors, on a superlattice that is at least 17 Å across.", "The electrons are smeared by 0.15 eV, which weakens any anomaly that comes from the Fermi surface.", "The sums over the modes are given whether or not the crystal survives to each temperature, and leave out anharmonicity, thermal expansion and the electrons' part.", "The k-points can move a metal's low modes far: in our tests a denser mesh raised one by half in one metal, and made a large imaginary one real in another.", "An instability that the Fermi surface causes between the calculated wavevectors could be missed, as could a weak one to a uniform strain.", "The Debye temperature is that of a Debye spectrum with the same mean frequency, and can lie far from the usual one, which rests on the sound waves.", "The dispersion's lines are in the reciprocal axes of the conventional cell, and run from Γ up to the wave that doubles the primitive cell. A point with * is interpolated, which is least sure for the lowest branches, and can make a real mode imaginary.", "Wavevectors q are in the reciprocal axes of the conventional cell. After ≡ comes the shortest equivalent one."], "values": {"has_imaginary_modes": false, "highest_frequency_cm-1": 297, "optical_frequencies_at_gamma_cm-1": [61, 63, 72, 76, 81, 81, 90, 90, 103, 103, 104, 113, 138, 138, 140, 140, 141, 144, 145, 148, 164, 166, 167, 169, 169, 173, 178, 178, 178, 197, 211, 224, 224, 226, 276, 276], "frequencies_at_zone_boundary_cm-1": {"q = (0, 0, 1) ≡ (1, 0, 0)": [46, 46, 67, 69, 70, 78, 82, 82, 86, 87, 87, 98, 98, 103, 103, 129, 133, 136, 140, 146, 158, 158, 160, 160, 161, 161, 167, 167, 171, 178, 178, 200, 200, 200, 205, 205, 236, 249, 297], "q = (1/2, 1/2, 0)": [47, 54, 64, 74, 75, 77, 79, 81, 82, 93, 102, 107, 109, 110, 113, 114, 115, 115, 117, 136, 144, 148, 158, 160, 167, 168, 171, 178, 184, 185, 188, 194, 196, 197, 210, 218, 234, 275, 279], "q = (1/2, 0, 1/2)": [51, 60, 67, 70, 72, 72, 81, 82, 82, 92, 98, 100, 105, 108, 113, 118, 118, 126, 145, 146, 147, 149, 157, 158, 162, 164, 169, 172, 174, 178, 187, 191, 194, 201, 211, 214, 247, 249, 268]}, "dispersion_cm-1": {"(ζ, 0, 0)": {"ζ = 0": [0, 0, 0, 61, 63, 72, 76, 81, 81, 90, 90, 103, 103, 104, 113, 138, 138, 140, 140, 141, 144, 145, 148, 164, 166, 167, 169, 169, 173, 178, 178, 178, 197, 211, 224, 224, 226, 276, 276], "ζ = 1/2*": [38, 46, 57, 65, 70, 77, 82, 87, 87, 91, 93, 95, 104, 106, 109, 111, 116, 134, 136, 147, 149, 153, 153, 156, 167, 167, 171, 172, 174, 188, 188, 189, 192, 205, 211, 216, 235, 264, 288], "ζ = 1": [46, 46, 67, 69, 70, 78, 82, 82, 86, 87, 87, 98, 98, 103, 103, 129, 133, 136, 140, 146, 158, 158, 160, 160, 161, 161, 167, 167, 171, 178, 178, 200, 200, 200, 205, 205, 236, 249, 297]}, "(ζ, ζ, 0)": {"ζ = 0": [0, 0, 0, 61, 63, 72, 76, 81, 81, 90, 90, 103, 103, 104, 113, 138, 138, 140, 140, 141, 144, 145, 148, 164, 166, 167, 169, 169, 173, 178, 178, 178, 197, 211, 224, 224, 226, 276, 276], "ζ = 1/4*": [31, 41, 63, 63, 66, 68, 72, 80, 86, 89, 92, 103, 103, 105, 113, 123, 124, 127, 137, 140, 148, 153, 158, 159, 162, 166, 168, 170, 179, 184, 184, 190, 193, 207, 215, 222, 233, 276, 278], "ζ = 1/2": [47, 54, 64, 74, 75, 77, 79, 81, 82, 93, 102, 107, 109, 110, 113, 114, 115, 115, 117, 136, 144, 148, 158, 160, 167, 168, 171, 178, 184, 185, 188, 194, 196, 197, 210, 218, 234, 275, 279]}, "(0, 0, ζ)": {"ζ = 0": [0, 0, 0, 61, 63, 72, 76, 81, 81, 90, 90, 103, 103, 104, 113, 138, 138, 140, 140, 141, 144, 145, 148, 164, 166, 167, 169, 169, 173, 178, 178, 178, 197, 211, 224, 224, 226, 276, 276], "ζ = 1/2*": [51, 61, 61, 72, 77, 77, 80, 86, 87, 87, 93, 100, 104, 104, 111, 111, 113, 127, 144, 147, 153, 153, 156, 158, 158, 166, 168, 170, 177, 177, 181, 191, 206, 206, 214, 216, 246, 246, 267], "ζ = 1": [46, 46, 67, 69, 70, 78, 82, 82, 86, 87, 87, 98, 98, 103, 103, 129, 133, 136, 140, 146, 158, 158, 160, 160, 161, 161, 167, 167, 171, 178, 178, 200, 200, 200, 205, 205, 236, 249, 297]}}, "density_of_states": {"bin_width_cm-1": 20, "percent_of_modes": [0, 0, 5, 13, 11, 12, 7, 13, 13, 11, 6, 2, 2, 3, 1]}, "mean_frequency_cm-1": 141, "mean_frequency_by_element_cm-1": {"Sc": 164, "Zn": 139}, "debye_temperature_of_the_mean_frequency_K": 271, "widest_gap_cm-1": 0, "zero_point_energy_meV_per_atom": 26.2, "vibrational_free_energy_meV_per_atom": {"50 K": 26, "100 K": 21, "200 K": -1, "298 K": -35, "600 K": -182, "1000 K": -436}, "vibrational_entropy_J_per_K_mol_atoms": {"50 K": 4.5, "100 K": 13.8, "200 K": 28.1, "298 K": 37.4, "600 K": 54.4, "1000 K": 67.1}, "isochoric_heat_capacity_J_per_K_mol_atoms": {"50 K": 9.0, "100 K": 17.7, "200 K": 22.7, "298 K": 23.9, "600 K": 24.7, "1000 K": 24.8}, "isochoric_specific_heat_at_298_K_J_per_g_K": 0.374, "mean_on_site_force_constant_N_per_m": {"Sc": 72, "Zn": 88}, "rms_displacement_along_one_axis_at_298_K_Å": {"Sc": 0.087, "Zn": 0.104}, "rms_displacement_along_one_axis_at_0_K_Å": {"Sc": 0.049, "Zn": 0.048}, "rms_displacement_by_axis_at_298_K_Å": {"Sc": {"c": 0.09, "perpendicular to c": 0.086}, "Zn": {"c": 0.115, "perpendicular to c": 0.099}}}, "structure": {"cell": {"a": 8.656, "c": 5.095}, "sites": [["Sc", "2a", 0, 0, 0], ["Zn", "8f", 0.25, 0.25, 0.25], ["Zn", "8i", 0.3519, 0, 0], ["Zn", "8j", 0.2858, 0.5, 0]], "relaxed_in": "r²SCAN", "starting_structure": "a measured one from the Crystallography Open Database"}, "ground_state": {"method": "r²SCAN", "program": "dft", "energy_above_hull_meV_per_atom": 0, "magnetic_order": "none"}, "notes_on_the_results": {"notes": ["The zone's boundary is listed only where a wave doubles the cell. The softest mode there has 100% of its kinetic energy on Zn. Zn moves furthest.", "The spectrum has no gap wider than 6 cm⁻¹."]}, "run_times": {"this_property": ["r²SCAN single point (13 atoms, 648 k-points): 44 s on 4 vCPUs (AMD EPYC).", "r²SCAN single point, 62 runs: from 44 s (13 atoms, 648 k-points) to 7.8 min (78 atoms, 108 k-points) on 16 vCPUs, summing to 3.5 h.", "phonopy, phonon spectrum and thermal properties from given force constants (13 atoms): 2 s on 4 vCPUs (AMD EPYC).", "phonopy, phonon density of states from given force constants (13 atoms): 2 s on 4 vCPUs (AMD EPYC).", "phonopy, phonon dispersion from given force constants (13 atoms): 1 s on 4 vCPUs (AMD EPYC).", "Together these used 56 vCPU-hours."]}}